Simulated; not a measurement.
{"formula": "CoPSe", "space_group": "Pbca", "property": "electric field gradients and quadrupole couplings", "method": {"name": "r²SCAN", "program": "dft", "known_error": "In our tests on 74 crystals, 83 quadrupole couplings of various elements lay typically 10% from the measured ones, and within 25% four times in five, though small ones can be far off."}, "notes": ["The gradients are for atoms at rest. Vzz is the tensor's principal value of largest size. A coupling is the size of eQVzz/h, for the isotope's tabulated quadrupole moment Q (Stone, IAEA, INDC(NDS)-0833, 2021)."], "structure": {"cell": {"a": 5.577, "b": 5.659, "c": 11.191}, "sites": [["Co", "8c", 0.0135, 0.1787, 0.1198], ["P", "8c", 0.1264, 0.6807, 0.5648], ["Se", "8c", 0.1184, 0.0703, 0.3237]], "relaxed_in": "r²SCAN", "starting_structure": "a calculated one from the Materials Project"}, "values": {"sites": {"Co": {"Vzz_1e21_V_per_m2": -2.23, "asymmetry": 0.28, "Vzz_axis": "at 50° to its shortest bond (to P)", "isotope": "59Co", "quadrupole_coupling_size_MHz": 22.7, "highest_NQR_line_MHz": 4.82}, "P": {"Vzz_1e21_V_per_m2": 9.86, "asymmetry": 0.11}, "Se": {"Vzz_1e21_V_per_m2": 15.6, "asymmetry": 0.27}}}, "ground_state": {"method": "r²SCAN", "program": "dft", "energy_above_hull_meV_per_atom": 0, "magnetic_order": "none"}, "notes_on_the_results": {"notes": ["By Löwdin's projections, Co's d orbitals hold 7.92 electrons, and dxy + dx²−y² − (dxz + dyz)/2 − dz² is −0.07, with z along the axis of Vzz. These counts move charge from anions to cations, so they compare only between sites with like neighbours, and to about 0.03 electron. A positive imbalance makes Vzz more positive, but uneven p orbitals, which aren't counted, often outweigh it.", "The remaining notes are on the crystal's structure and ground state.", "At its size, the gap in r²SCAN is typically 20 to 40% too narrow, by our tests, and can be under half the real one."]}, "run_times": {"this_property": ["r²SCAN single point with electric field gradients (24 atoms, 120 k-points): 8 s on 16 vCPUs (AMD EPYC).", "r²SCAN single point (24 atoms, 120 k-points): 17 s on 16 vCPUs (AMD EPYC).", "Together these used 6.7 vCPU-minutes."]}}